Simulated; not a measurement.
{"formula": "KSnO(PO4)", "space_group": "Pna2_1", "property": "point defect", "of": {"defect": "C on O's site", "site": ["O", "4a", 0.1059, 0.8164, 0.529]}, "method": {"name": "HSE06 supercell at one k-point, with the atoms held where r²SCAN left them after a search in PBEsol, and corrected for its size", "program": "VASP 6.6.1, with our DFT code for the band gap and the permittivities, and pydefect 0.10.1 for the correction"}, "notes": ["Only the nearest neighbours are listed, so longer bonds may be left out.", "The remaining notes are on the crystal's structure and ground state.", "The gap in r²SCAN is typically 20 to 30% too narrow, by our tests."], "caution": "Some of these results are doubtful; see the notes after them.", "values": {"host_band_gap_eV": 5.18, "stable_charges": null, "transition_levels": [{"charges": "+2/+1", "above_valence_band_eV": 2.02, "below_conduction_band_eV": 3.17}, {"charges": "+1/-1", "above_valence_band_eV": null, "below_conduction_band_eV": null}, {"charges": "-1/-2", "above_valence_band_eV": 4.89, "below_conduction_band_eV": 0.29}]}, "structure": {"cell": {"a": 13.192, "b": 6.553, "c": 10.789}, "sites": [["K", "4a", 0.1099, 0.1955, 0], ["K", "4a", 0.1271, 0.7757, 0.2575], ["Sn", "4a", 0.1271, 0.4978, 0.5536], ["Sn", "4a", 0.2482, 0.7548, 0.8029], ["P", "4a", 0.0009, 0.6575, 0.8035], ["P", "4a", 0.1762, 0.0012, 0.5508], ["O", "4a", 0.0133, 0.4884, 0.4151], ["O", "4a", 0.0135, 0.5212, 0.6868], ["O", "4a", 0.0923, 0.206, 0.2823], ["O", "4a", 0.0924, 0.7971, 0.8254], ["O", "4a", 0.1059, 0.8164, 0.529], ["O", "4a", 0.1073, 0.1859, 0.5739], ["O", "4a", 0.2282, 0.4847, 0.4168], ["O", "4a", 0.2357, 0.5352, 0.6781], ["O", "4a", 0.245, 0.0276, 0.4364], ["O", "4a", 0.2495, 0.9685, 0.6598]], "relaxed_in": "r²SCAN", "starting_structure": "a calculated one from the Materials Project"}, "ground_state": {"method": "r²SCAN", "program": "our DFT code", "energy_above_hull_meV_per_atom": 0, "magnetic_order": "none"}, "notes_on_the_results": {"notes": ["Charges from +2 to −2 were calculated, in a supercell of 128 atoms whose images lie 12.6 Å apart. There, at one mean-value k-point, away from Γ, VASP relaxed 19 defect structures with PBEsol, and then, with r²SCAN, the best at each charge that the defect held. A relaxation stops, often at its first step in the second functional, once it is predicted to gain under 4 meV more in the first or 8 meV in the second, and that gain is counted. One that runs out of steps may have up to 50 meV left. The size correction (after Kumagai and Oba) uses a static permittivity of 6.8 to 8.5 by axis. Of three sites it is on the one that is lowest at a charge of −2, by 0.02 and 0.56 eV in PBEsol. Its other charges were started only there, and on another site its levels may differ. Of the ten sites that O has, only three were calculated.", "VASP then ran HSE06 on five of the defect's structures and on the perfect cell, with the atoms held. Those are the states that were stable in r²SCAN or might become so, and the hybrid hasn't tested any other charge. The valence-band top is the perfect cell's highest level, moved by r²SCAN's step from its k-point to the true top, and the gap of 5.2 eV is HSE06's by our DFT code. These values leave out spin–orbit coupling, which hardly changes the ground state's gap.", "The study in r²SCAN has these doubts. The closed shell at a charge of 0 came out unstable beside a stable open one, from whose structure it wasn't started. So a lower form or spin of it may have been missed, and its energy and levels aren't settled. The hybrid ran only on its structures, so a level beside a charge of 0 isn't settled here either.", "As the Fermi level rises through the gap, the defect's charge seems to go from +2 to +1, then −1, then −2. (+2/+1) lies 2.02 eV above the valence-band top and 3.17 eV below the conduction-band bottom. (+1/−1) isn't settled, and came out 3.20 eV above the valence-band top and 1.98 eV below the conduction-band bottom. It takes more than one electron at once (negative U), and there the charge 0 lies 0.59 eV higher. (−1/−2) lies 4.89 eV above the valence-band top and 0.29 eV below the conduction-band bottom.", "Counting from the valence-band top, the study from r²SCAN's energies, in the same gap, has (+2/+1) at 1.91 eV; (+1/−1) at 3.08 eV; (−1/−2) at 4.94 eV. Not all of that study's levels are settled.", "At a charge of −2, it has 1 P at 1.63 Å and 1 Sn at 2.06 Å, where O had 1 P at 1.54 Å and 1 Sn at 2.12 Å, and lies 0.4 Å off the site, and one K atom has moved 1.2 Å towards the defect's site. At a charge of −1, with one unpaired electron and 76% of the atoms' spin on one C, it has 1 P at 1.69 Å and 1 Sn at 2.11 Å, where O had 1 P at 1.54 Å and 1 Sn at 2.12 Å. At a charge of +1, with one unpaired electron and 66% of the atoms' spin on one C, it has 1 O at 1.41 Å and 1 Sn at 2.08 Å, where O had 1 P at 1.54 Å and 1 Sn at 2.12 Å (of which 1 P is now 1.77 Å away), and lies 1.0 Å off the site, and one O atom has moved 0.8 Å towards the defect's site. At a charge of +2, it has 1 O at 1.27 Å and 1 Sn at 2.14 Å, where O had 1 P at 1.54 Å and 1 Sn at 2.12 Å (of which 1 P is now 1.85 Å away), and lies 1.1 Å off the site, and 2 O atoms have moved 0.6 to 0.8 Å off their sites.", "That near the conduction-band bottom, and at so high a charge, (−1/−2) may not lie in the gap at all, given the error of the correction for the cell's size.", "In the study in r²SCAN, the last electron at a charge of −2 is bound hardly more deeply, if at all, than one that traps itself in the perfect crystal, which gains 0.40 eV with its self-interaction avoided. So it may belong or pass to the host, and that charge may not be stable. HSE06 often makes so wide a gap too narrow, by a few tenths of an eV or, in the widest, by over 2 eV, so levels may lie further from one edge or both than is given, and one just inside the true gap may be missed."], "on_the_method": {"known_error": "Only two deep acceptors' levels were checked, which were 0.06 and 0.13 eV deeper than measured."}}, "run_times": {"this_property": ["Our DFT code, r²SCAN single point (64 atoms, 12 k-points): 13 s on 16 vCPUs (Intel Xeon).", "Our DFT code, HSE06 single point (64 atoms, 8 k-points): 2.7 min on 32 vCPUs (Intel Xeon).", "Our DFT code, r²SCAN single point with band energies (64 atoms, 45 k-points, bands at 4 k-points): 51 s on 16 vCPUs (Intel Xeon).", "Our DFT code, r²SCAN DFPT Γ-point phonons, permittivity and Born charges with their ground state (64 atoms, 12 k-points, further k-points of its own for the field's response): 6.8 min on 16 vCPUs (AMD EPYC).", "pydefect, finite-size charge corrections, 22 runs: 2 to 6 s each on 4 vCPUs, summing to 57 s.", "Its runs, timed or not, include those on the perfect crystal, and the semilocal search for the defect's structures."]}}